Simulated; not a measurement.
{"formula": "CaNiPdAs2", "space_group": "I-4m2", "property": "electric field gradients and quadrupole couplings", "method": {"name": "r²SCAN", "program": "our DFT code", "known_error": "In our tests on 74 crystals, 83 quadrupole couplings of various elements lay typically 10% from the measured ones, and within 25% four times in five, though small ones can be far off."}, "notes": ["The gradients are for atoms at rest. Vzz is the tensor's principal value of largest size. A coupling is the size of eQVzz/h, for the isotope's tabulated quadrupole moment Q (Stone, IAEA, INDC(NDS)-0833, 2021).", "The gradient at Ni is less sure than the known error says. In our repeats of gradients over 0.3 × 10²¹ V/m² that passed our other checks, our DFT code's and VASP's sizes differed by over a quarter at 17 of 48 sites of Ni and 12 of 44 of Ir, against 4% of all others."], "caution": "Some of these results are doubtful; see the notes after them.", "structure": {"cell": {"a": 4.185, "c": 10.109}, "sites": [["Ca", "2a", 0, 0, 0], ["Ni", "2c", 0, 0.5, 0.25], ["Pd", "2d", 0, 0.5, 0.75], ["As", "4e", 0, 0, 0.3756]], "relaxed_in": "r²SCAN", "starting_structure": "a calculated one from the Open Quantum Materials Database"}, "values": {"sites": {"Ca": {"Vzz_1e21_V_per_m2": -0.55, "asymmetry": 0.0, "isotope": "43Ca", "quadrupole_coupling_size_MHz": 0.546, "highest_NQR_line_MHz": 0.117}, "Ni": {"Vzz_1e21_V_per_m2": 1.28, "asymmetry": 0.0, "isotope": "61Ni", "quadrupole_coupling_size_MHz": 5.01, "highest_NQR_line_MHz": 2.51}, "Pd": {"Vzz_1e21_V_per_m2": null}, "As": {"Vzz_1e21_V_per_m2": 13.6, "asymmetry": 0.18, "Vzz_axis": "along c (towards a neighbouring As)", "isotope": "75As", "quadrupole_coupling_size_MHz": 102, "highest_NQR_line_MHz": 51.3}}}, "ground_state": {"method": "r²SCAN", "program": "our DFT code", "energy_above_hull_meV_per_atom": 54, "magnetic_order": "none"}, "notes_on_the_results": {"notes": ["In 10²¹ V/m², Vzz comes out as +2.47 (asymmetry 0.00) at Pd. That isn't given as a value, since it's what is left of large parts that cancel, on which our codes have disagreed.", "By Löwdin's projections, As's p orbital along the axis of Vzz holds 1.07 electrons, and the two across it 1.35 each on average. These counts move charge from anions to cations, so they compare only between sites with like neighbours, and to about 0.03 electron. In our tests such counts followed large changes of a gradient, but not always those of about 10%.", "At Ca and Ni, a coarser mesh of k-points may change the gradient by up to a quarter, or by 0.04 × 10²¹ V/m² where it is small."]}, "run_times": {"this_property": ["Our DFT code, r²SCAN single point with electric field gradients, 2 runs (5 atoms): 27 s (2,025 k-points) and 53 s (4,608 k-points) on 4 vCPUs (AMD EPYC).", "Our DFT code, r²SCAN single point (5 atoms, 972 k-points): 23 s on 4 vCPUs (AMD EPYC).", "Together these used 6.9 vCPU-minutes."]}}